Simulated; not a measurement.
{"formula": "BiSBr", "space_group": "Pnma", "property": "the band gap as a Kohn–Sham gap plus an explicit derivative discontinuity", "method": {"name": "the GLLB-SC potential, starting from the crystal as relaxed in r²SCAN+rVV10", "program": "GPAW 26.7.0", "run_in": "GLLB-SC", "in_general": "Kuisma and colleagues' potential (2010) models exact exchange, and jumps when an electron is added. It runs self-consistently on the ground state's structure, in any antiferromagnetic order, without spin–orbit coupling. Against measured gaps (Tran and Blaha's list, 2017), at measured cells, ours err by 0.35 eV without bias for 29 common s–p semiconductors. They average 0.8 eV too high for 19 wide-gap insulators, and 0.9 too low for four copper(I) compounds. GPAW gives the levels and the discontinuity, and our own scripts find the band edges. Any check in JDFTx uses pseudopotentials from an atomic solver of our own, since it can't read GPAW's files."}, "values": {"band_gap_in_GLLB-SC_in_eV": 3.38, "excess_of_the_least_direct_gap_over_the_band_gap_in_GLLB-SC_in_eV": 0.13}, "structure": {"cell": {"a": 8.23, "b": 4.06, "c": 9.821}, "sites": [["Bi", "4c", 0.1366, 0.25, 0.132], ["S", "4c", 0.3344, 0.25, 0.4483], ["Br", "4c", 0.0106, 0.25, 0.6742]], "relaxed_in": "r²SCAN+rVV10", "starting_structure": "a calculated one from the Materials Project"}, "notes_on_the_results": {"notes": ["Band gap in GLLB-SC, by GPAW, on the structure that r²SCAN+rVV10 gave: 3.38 eV, indirect, from a point near k = (0, 0.19, 0) to a point near k = (0.2, 0, 0.34). The least direct gap is 3.51 eV, at Γ. Here k is in the reciprocal axes of the conventional cell.", "The Kohn–Sham levels lie 2.39 eV apart, and the derivative discontinuity raises the empty ones by 0.99 eV.", "Band gap in r²SCAN+rVV10 itself, by our DFT code in the ground state: 2.27 eV, indirect, from a point near k = (0, 0.19, 0) to a point near k = (0.22, 0, 0.36)."]}, "run_times": {"this_calculation": ["GPAW, GLLB-SC ground state and band-edge search (12 atoms, 36 k-points): 2.6 min on 16 vCPUs (AMD EPYC)."]}}